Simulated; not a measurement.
{"formula": "HfV8W3", "space_group": "P3m1", "property": "relaxed structure and formation energy", "method": {"name": "r²SCAN", "program": "dft", "known_error": "On alloys and other crystals with few anions or none in our tests, it missed measured formation enthalpies by 0.05 eV per atom and volumes by 1.5% on average. Its competing phases and elements may have used any of our builds. Put on one zero, their energies agreed within 0.13 meV per atom in nine of ten, but about one magnetic run in fifty ended in another state."}, "notes": ["A learned potential took the relaxation's first steps, and DFT finished it. No distortion of lower symmetry was looked for, except any that an order of spins or orbitals brings, so the crystal may be unstable against one.", "The values with spin–orbit coupling rest on a further run, with no atom moved. All the others leave it out.", "The hull is built from a list of measured and predicted phases of these elements, in the same method. Most of those were relaxed by a learned potential and then loosely by DFT, which in a few left the potential's cell as it was.", "In our tests the cohesive energies of 22 transition metals missed by 0.4 eV per atom on average, and a compound carries its elements' errors in proportion.", "The states at the Fermi level are averaged over about 0.1 eV.", "A label such as V1 counts that element's sites, in the structure's order.", "The formation energy is relative to hcp Hf, bcc V and bcc W.", "Our list of phases has no other structure of this formula, so none was compared."], "structure": {"cell": {"a": 4.994, "c": 8.078}, "sites": [["Hf", "1a", 0, 0, 0], ["V", "1b", "1/3", "2/3", 0.062], ["V", "1b", "1/3", "2/3", 0.5608], ["V", "3d", 0.1645, 0.8355, 0.3177], ["V", "3d", 0.5024, 0.4976, 0.8061], ["W", "1a", 0, 0, 0.6191], ["W", "1c", "2/3", "1/3", 0.127], ["W", "1c", "2/3", "1/3", 0.5007]], "relaxed_in": "r²SCAN", "before_relaxation": {"source": "a calculated one from the Alexandria database", "space_group": "P3m1", "cell": {"a": 5.027, "c": 8.092}, "sites": [["Hf", "1a", 0, 0, 0], ["V", "1b", "1/3", "2/3", 0.0623], ["V", "1b", "1/3", "2/3", 0.5611], ["V", "3d", 0.1641, 0.8359, 0.3174], ["V", "3d", 0.5029, 0.4971, 0.8068], ["W", "1a", 0, 0, 0.619], ["W", "1c", "2/3", "1/3", 0.1269], ["W", "1c", "2/3", "1/3", 0.5008]]}}, "values": {"formation_energy_eV_per_atom": -0.043, "energy_above_hull_meV_per_atom": 23, "cohesive_energy_eV_per_atom": 5.68, "band_gap_eV": 0.0, "states_at_fermi_level_per_eV_per_atom": 0.52, "unenhanced_sommerfeld_coefficient_mJ_per_K2_per_mol_of_atoms": 1.23, "density_g_per_cm3": 10.83, "volume_Å3_per_atom": 14.54, "magnetic_order": "none", "formation_energy_with_spin_orbit_eV_per_atom": -0.038, "band_gap_with_spin_orbit_eV": 0.0, "states_at_fermi_level_with_spin_orbit_per_eV_per_atom": 0.53, "dimensions_of_bonding": 3, "is_polar": true, "nearest_neighbours_Å": {"V–V": 2.45, "V–W": 2.82, "Hf–V": 2.93}, "neighbours": {"Hf": "12 V (6 at 2.93 and 6 at 2.95 Å) and 4 W (3 at 3.06 and 1 at 3.08 Å)", "V1": "6 V at 2.53 Å, 3 Hf at 2.93 Å and 3 W at 2.93 Å [icosahedron]", "V2": "6 V (3 at 2.45 and 3 at 2.46 Å) and 6 W at 2.92 Å [icosahedron]", "V3": "6 V (1 at 2.45, 2 at 2.46 and 3 at 2.53 Å), 5 W (1 at 2.82, 2 at 2.90 and 2 at 2.93 Å) and 1 Hf at 2.93 Å [icosahedron]", "V4": "6 V (3 at 2.46 and 3 at 2.53 Å), 4 W (1 at 2.85, 2 at 2.92 and 1 at 2.96 Å) and 2 Hf at 2.95 Å [icosahedron]", "W1": "12 V (3 at 2.82 and 9 at 2.92 Å), 3 W at 3.04 Å and 1 Hf at 3.08 Å", "W2": "12 V (9 at 2.93 and 3 at 2.96 Å), 1 W at 3.02 Å and 3 Hf at 3.06 Å", "W3": "12 V (3 at 2.85, 6 at 2.90 and 3 at 2.92 Å) and 4 W (1 at 3.02 and 3 at 3.04 Å)"}, "lowest_mixture_of_other_formulas": [{"formula": "V9W", "space_group": "P2_1/m", "share_of_atoms": 0.536, "formation_energy_eV_per_atom": -0.027, "structure_is_by_analogy": true}, {"formula": "Hf2VW3", "space_group": "R-3m", "share_of_atoms": 0.25, "formation_energy_eV_per_atom": -0.157, "structure_is_from": "our own calculations"}, {"formula": "V2W", "space_group": "P-3m1", "share_of_atoms": 0.214, "formation_energy_eV_per_atom": -0.06, "structure_is_from": "Alexandria"}], "energy_above_that_mixture_meV_per_atom": 23}, "notes_on_the_results": {"notes": ["No lower state came from starting with parallel or opposed spins."]}, "run_times": {"relaxation_and_ground_state": ["The learned potential PET-OMat, first guess at the structure, which DFT may not use (12 atoms): 8 s on 4 vCPUs (AMD EPYC).", "r²SCAN single point, 12 runs (12 atoms): from 13 s (240 k-points, light settings) to 31 s (600 k-points) on 4 vCPUs (Intel Xeon), summing to 4.7 min.", "r²SCAN single point, 4 runs (spin-polarised, light settings): from 20 s to 59 s (both of those: 24 atoms, 144 k-points) on 16 vCPUs (Intel Xeon), summing to 2.9 min.", "r²SCAN relaxation (12 atoms, 288 k-points, 5 steps): 13 s on 16 vCPUs (Intel Xeon).", "r²SCAN single point with band energies (12 atoms, 288 k-points, bands at 173 k-points): 44 s on 16 vCPUs (Intel Xeon).", "r²SCAN single point with density of states (12 atoms, 144 k-points, 1,152-point k-mesh for the density of states): 9 s on 16 vCPUs (Intel Xeon).", "r²SCAN+SOC single point with density of states (12 atoms, 144 k-points, 1,152-point k-mesh for the density of states): 56 s on 16 vCPUs (Intel Xeon).", "Together these used 98 vCPU-minutes."]}}